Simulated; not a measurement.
{"formula": "Ti5CrRu4", "space_group": "P4/mmm", "property": "plasma frequency and Fermi velocity", "method": {"name": "r²SCAN", "program": "The DFT code and BoltzTraP2 26.3.1", "known_error": "In our tests on 28 metals, its plasma frequencies missed the measured ones by 13% in the median and were mostly too high, most of all in the magnets Fe and FeSn, at 1.7 and 2.6 times the measured."}, "notes": ["BoltzTraP2 interpolated the bands from 2277 irreducible k-points. The sums over the Fermi surface are at 300 K, without spin–orbit coupling. The plasma frequency is Drude's, unscreened. All electrons are taken to have one mean free path λ, which isn't calculated. Correlations that make electrons heavier are left out.", "These are the figures of the magnetic order that is given, and can change much with that order.", "The remaining notes are on the crystal's structure and ground state.", "r²SCAN puts the magnetic metals Cr, Fe and Co too low in energy beside many of their compounds, so one that has been made can seem unstable, most of all where that element is among its competing phases.", "r²SCAN can give a metal moments that are too large, or that the real one lacks, and can choose the wrong order."], "structure": {"cell": {"a": 3.061, "c": 15.4}, "sites": [["Ti", "1a", 0, 0, 0], ["Ti", "2g", 0, 0, 0.2], ["Ti", "2g", 0, 0, 0.3987], ["Cr", "1d", 0.5, 0.5, 0.5], ["Ru", "2h", 0.5, 0.5, 0.0996], ["Ru", "2h", 0.5, 0.5, 0.2988]], "relaxed_in": "r²SCAN", "starting_structure": "a calculated one from the Alexandria database"}, "values": {"plasma_frequency_eV": 4.09, "rms_fermi_velocity_1e5_m_per_s": 4.48, "resistivity_times_mean_free_path_1e-16_ohm_m2": 15.9, "lowest_plasma_frequency_eV": 3.29, "highest_plasma_frequency_eV": 4.44, "resistivity_times_mean_free_path_along_best_axis_1e-16_ohm_m2": 13.1, "resistivity_times_mean_free_path_along_worst_axis_1e-16_ohm_m2": 28.1, "spin_polarisation_of_current_percent": 11}, "ground_state": {"method": "r²SCAN", "program": "dft", "energy_above_hull_meV_per_atom": 18, "magnetic_order": "ferromagnetic"}, "notes_on_the_results": {"notes": ["The plasma frequency is 4.44 eV in the ab plane and 3.29 along c, with a root mean square of 4.09.", "The resistivity times λ is 13.1 × 10⁻¹⁶ Ω m² in the ab plane and 28.1 along c, with a harmonic mean of 15.9.", "The mean plasma frequency is 3.05 eV for the majority spin and 2.72 eV for the minority spin, which add in squares. In these sums the two spins have 0.11 and 0.35 states per eV and atom, with root-mean-square velocities of 6.84 and 3.42 × 10⁵ m/s. With one relaxation time, the current's spin polarisation is 11%, in favour of the majority spin."]}, "run_times": {"this_property": ["r²SCAN single point with band energies, 13 runs (10 atoms, 676 k-points, spin-polarised): from 13 s (bands at 144 k-points) to 38 s (bands at 320 k-points) on 16 vCPUs (AMD EPYC), summing to 5.8 min.", "BoltzTraP2, band interpolation and Boltzmann transport, 5 runs (10 atoms, 15 bands): from 10 s (63 irreducible k-points) to 60 s (2,277 irreducible k-points) on 4 vCPUs (AMD EPYC), summing to 1.8 min.", "Together these used 1.7 vCPU-hours."]}}